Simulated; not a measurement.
{"formula": "MnSb", "space_group": "P6_3/mmc", "property": "magnetic moments under pressure", "method": {"name": "r²SCAN, from cells of slightly less and more volume with the shape and atoms relaxed, at 0 K", "program": "dft", "known_error": "In our tests of r²SCAN on three strongly magnetic metals, the net moment's fall with pressure was within 12% of the measured one in two of them, but three times too small in YFe₂, and in 29 crystals whose d ln m/d ln V was 1 or more, another meta-GGA found no magnetic order in half, and typically differed by a factor of two in the rest."}, "notes": ["r²SCAN can give V, Cr or Mn moments that are too large, or that the real metal lacks, and may then make it far too soft. In one test, on ten metals in which a third or more of the atoms were of those elements and had at least 1 μB, three bulk moduli were 24 to 43% below the measured ones, and the rest within 18%.", "The values leave out spin–orbit coupling.", "The remaining notes are on the crystal's structure and ground state.", "r²SCAN can give a metal moments that are too large, or that the real one lacks, and can choose the wrong order.", "r²SCAN's large moments on Mn made several metals' volumes over 5% too large in our tests."], "values": {"log_moment_slope_with_log_volume": 0.71, "hydrostatic_bulk_modulus_GPa": 53.3}, "structure": {"cell": {"a": 4.147, "c": 5.804}, "sites": [["Mn", "2a", 0, 0, 0], ["Sb", "2c", "1/3", "2/3", 0.25]], "relaxed_in": "r²SCAN", "starting_structure": "a measured one from the Crystallography Open Database"}, "ground_state": {"method": "r²SCAN", "program": "dft", "energy_above_hull_meV_per_atom": 0, "magnetic_order": "ferromagnetic"}, "notes_on_the_results": {"notes": ["With 2% less and more volume (steps of 0.02 in ln V), and the shape and atoms relaxed, in the same magnetic order, the pressure changes by +1.12 and −1.02 GPa, which is a bulk modulus of 53.3 GPa. Each 1% of volume changes a by 0.25% and c by 0.49%.", "The integral of the spin density's size, which is 2.16 μB per atom, changes by −1.43% when squeezed and by +1.40% when stretched, so d ln m/d ln V is 0.71. The net moment changes by −0.052 and +0.050 μB per formula unit."]}, "run_times": {"this_property": ["r²SCAN relaxation in a fixed cell, 7 runs (4 atoms, 3,072 k-points, spin-polarised, 1 step): 9 to 12 s each on 16 vCPUs (AMD EPYC), summing to 70 s."]}}